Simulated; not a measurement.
{"formula": "Mg2Cu3Ge2", "space_group": "C2/m", "property": "relaxed structure and formation energy", "method": {"name": "r²SCAN", "program": "dft", "known_error": "On alloys and other crystals with few anions or none in our tests, it missed measured formation enthalpies by 0.05 eV per atom and volumes by 1.5% on average. Its competing phases and elements may have used any of our builds. Put on one zero, their energies agreed within 0.13 meV per atom in nine of ten, but about one magnetic run in fifty ended in another state."}, "notes": ["A learned potential took the relaxation's first steps, and DFT finished it. No distortion of lower symmetry was looked for, except any that an order of spins or orbitals brings, so the crystal may be unstable against one.", "The hull is built from a list of measured and predicted phases of these elements, in the same method. Most of those were relaxed by a learned potential and then loosely by DFT, which in a few left the potential's cell as it was.", "In our tests the cohesive energies of 22 transition metals missed by 0.4 eV per atom on average, and a compound carries its elements' errors in proportion.", "The states at the Fermi level are averaged over about 0.1 eV.", "A label such as Cu1 counts that element's sites, in the structure's order.", "The formation energy is relative to hcp Mg, fcc Cu and diamond Ge.", "Our list of phases has no other structure of this formula, so none was compared."], "values": {"formation_energy_eV_per_atom": -0.081, "energy_above_hull_meV_per_atom": 101, "cohesive_energy_eV_per_atom": 3.35, "band_gap_eV": 0.0, "states_at_fermi_level_per_eV_per_atom": 0.29, "unenhanced_sommerfeld_coefficient_mJ_per_K2_per_mol_of_atoms": 0.69, "density_g_per_cm3": 5.88, "volume_Å3_per_atom": 15.52, "magnetic_order": "none", "dimensions_of_bonding": 3, "is_polar": false, "nearest_neighbours_Å": {"Cu–Ge": 2.49, "Mg–Cu": 2.77}, "neighbours": {"Mg": "8 Cu at 2.77 to 3.20 Å, 4 Ge (3 at 2.80 and 1 at 2.87 Å) and 1 Mg at 3.18 Å", "Cu1": "4 Ge at 2.49 Å, 2 Cu at 2.49 Å and 6 Mg (4 at 3.10 and 2 at 3.20 Å)", "Cu2": "3 Ge (1 at 2.49 and 2 at 2.52 Å), 2 Cu at 2.49 and 2.54 Å and 5 Mg (2 at 2.77, 2 at 2.89 and 1 at 3.12 Å)", "Ge": "5 Cu (3 at 2.49 and 2 at 2.52 Å) and 4 Mg (3 at 2.80 and 1 at 2.87 Å)"}, "shortest_distances_of_other_pairs_Å": {"Ge–Ge": 3.03}, "lowest_mixture_of_other_formulas": [{"formula": "Mg2Cu3Ge", "space_group": "P6_3/mmc", "share_of_atoms": 0.857, "formation_energy_eV_per_atom": -0.211, "structure_is_from": "the Materials Project"}, {"formula": "Ge", "share_of_atoms": 0.143}], "energy_above_that_mixture_meV_per_atom": 101}, "structure": {"cell": {"a": 9.543, "b": 3.938, "c": 6.328, "beta": 113.96}, "sites": [["Mg", "4i", 0.366, 0, 0.2477], ["Cu", "2a", 0, 0, 0], ["Cu", "4i", 0.1077, 0, 0.4307], ["Ge", "4i", 0.3505, 0, 0.7859]], "relaxed_in": "r²SCAN", "before_relaxation": {"source": "a calculated one from the Alexandria database", "space_group": "C2/m", "cell": {"a": 9.564, "b": 3.991, "c": 6.424, "beta": 113.83}, "sites": [["Mg", "4i", 0.3662, 0, 0.2476], ["Cu", "2a", 0, 0, 0], ["Cu", "4i", 0.1084, 0, 0.431], ["Ge", "4i", 0.35, 0, 0.7875]]}}, "notes_on_the_results": {"notes": ["No lower state came from starting with parallel spins."]}, "run_times": {"relaxation_and_ground_state": ["The learned potential PET-MAD, first guess at the structure, which DFT may not use (7 atoms): 11 s on 4 vCPUs (AMD EPYC).", "r²SCAN single point, 4 runs (7 atoms): from 15 s to 31 s (both of those: 288 k-points, spin-polarised, light settings) on 4 vCPUs (Intel Xeon), summing to 87 s.", "r²SCAN single point (7 atoms, 864 k-points): 16 s on 16 vCPUs (Intel Xeon).", "r²SCAN relaxation, 2 runs (7 atoms): 14 s (864 k-points, 5 steps) and 22 s (400 k-points, 7 steps) on 16 vCPUs (Intel Xeon).", "r²SCAN single point with band energies (7 atoms, 480 k-points, bands at 546 k-points): 18 s on 16 vCPUs (Intel Xeon).", "Together these used 25 vCPU-minutes."]}}